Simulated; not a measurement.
{"formula": "FeZrTe", "space_group": "F-43m", "property": "refractive index and optical absorption", "method": {"name": "r²SCAN by independent particles, moved to HSE06's gap, without excitons, local fields, phonons or spin–orbit coupling", "program": "dft", "known_error": "In our tests on 54 crystals with direct gaps over 1.2 eV, it missed the refractive index measured below the gap by 3% on average, while Abbe numbers were about a quarter too high, and absorption near the edge was often only half the measured."}, "notes": ["If p, d or f levels of Te form a band edge, spin–orbit coupling mixes them, which can brighten a weak or forbidden transition, though not one that parity forbids.", "The onsets share the error of HSE06's gap. In our tests on eight compounds of Cr, Fe, Co or Ni without moments, HSE06's gap was always wider than the measured one, by 0.5 to 2.3 eV, about as much as it lay above plain r²SCAN's.", "The remaining notes are on the crystal's structure and ground state.", "The gap in r²SCAN is typically 20 to 30% too narrow, by our tests.", "r²SCAN puts the magnetic metals Cr, Fe and Co too low in energy beside many of their compounds, so this crystal's energy above the hull may be too high."], "caution": "Some of these results are doubtful; see the notes after them.", "structure": {"cell": {"a": 6.056}, "sites": [["Fe", "4a", 0, 0, 0], ["Zr", "4c", 0.25, 0.25, 0.25], ["Te", "4d", 0.75, 0.75, 0.75]], "relaxed_in": "r²SCAN", "starting_structure": "a calculated one from the Alexandria database"}, "values": {"refractive_index_at_long_wavelengths": 4.0, "electronic_permittivity": 16.0, "refractive_index_at_589_nm": 4.86, "abbe_number": null, "onset_of_direct_absorption_at_1_per_μm_eV": 2.58, "onset_above_band_gap_eV": 0.8, "onset_of_direct_absorption_at_10_per_μm_eV": 2.63, "direct_absorption_at_589_nm_per_μm": 0, "efficiency_of_an_ideal_solar_cell_0.5_μm_thick_by_direct_absorption_percent": 7.1}, "ground_state": {"method": "r²SCAN", "program": "dft", "energy_above_hull_meV_per_atom": 250, "magnetic_order": "none"}, "notes_on_the_results": {"notes": ["Every transition is moved up by 0.62 eV, which makes the least direct gap 2.54 eV, as in HSE06. The band gap in HSE06 is 1.78 eV, and without phonons nothing is absorbed between the two.", "The transition across r²SCAN's least direct gap, at X, is forbidden or nearly so: its Kane energy 2|p|²/m is under 0.01 eV. The first transition at that point whose mean Kane energy is 1 eV or more lies 0.09 eV higher. But absorption is strong just above that gap, so the transition across the least direct gap doesn't describe the edge.", "Up to 10 eV, the mean ε₂, smoothed by 0.1 eV, has peaks of 38 at 2.9 eV, 44 at 3.4 eV, 10 at 7.0 eV and 9.1 at 8.5 eV.", "The index rises by 1.4018 from 656 to 486 nm, for an Abbe number of 2.8, which doesn't count, since the crystal absorbs at or near those wavelengths.", "Sunlight (AM1.5G) offers 20.2 mA/cm² above the band gap of 1.78 eV, of which a film 500 nm thick on a mirror, with no reflection at its front, absorbs 5.4 by direct transitions. With only the radiative loss of a perfect absorber with that gap, a film's efficiency would be 7.1%. With so indirect a gap a real film also absorbs with a phonon's help, as silicon does, and could be far more efficient."]}, "run_times": {"this_property": ["HSE06 single point with band energies (3 atoms, 7×7×7 k-mesh, bands at 4 k-points): 19 s on 16 vCPUs (AMD EPYC).", "r²SCAN single point with independent-particle optics, 2 runs (3 atoms, 7×7×7 k-mesh): 6 s (1 k-point for the optics, 16 empty bands) and 16 s (22 empty bands, k·p interpolation between the k-points) on 4 vCPUs (AMD EPYC).", "Together these used 6.5 vCPU-minutes."]}}